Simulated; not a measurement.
{"formula": "YCo2AsN", "space_group": "Cmcm", "property": "magnetocrystalline anisotropy and orbital moments", "method": {"name": "r²SCAN with spin–orbit coupling, in the projected form, by second variation, summed by tetrahedra, without the spins' canting", "program": "dft", "known_error": "On 20 ferromagnetic metals in our tests, given their measured structures and orders, it had the measured easy direction for 16 and the anisotropy constant within a factor of two for 10, but another order can reverse its sign. r²SCAN has no unique form for spins that can tilt. On 60 random magnets with small cells, in the DFT code but with smearing, older PAW data and coarser k-meshes, the spin–orbit part in its multicollinear form, which we trust less, differed from the projected form's by a median of 21%, and had the other sign for 6."}, "notes": ["The anisotropy is for 0 K, and includes the dipolar energy. We haven't tested the orbital moments against measurements.", "The remaining notes are on the crystal's structure and ground state.", "r²SCAN can give a metal moments that are too large, or that the real one lacks, and can choose the wrong order.", "r²SCAN puts the magnetic metals Cr, Fe and Co too low in energy beside many of their compounds, so this crystal's energy above the hull may be too high."], "structure": {"cell": {"a": 3.537, "b": 11.062, "c": 6.804}, "sites": [["Y", "4c", 0, 0.4643, 0.25], ["Co", "8f", 0, 0.1633, 0.0503], ["As", "4c", 0, 0.735, 0.25], ["N", "4a", 0, 0, 0]], "relaxed_in": "r²SCAN", "starting_structure": "a guess, made by putting other elements into another crystal's structure, and relaxing or resizing it with learned potentials"}, "values": {"anisotropy_constant_MJ_per_m3": 0.2, "anisotropy_energy_meV_per_magnetic_atom": 0.043, "easy_axis": "a", "hard_axis": "b", "direction_is_clear_of_the_k_point_error": true, "orbital_moments_μB": {"spins along a": {"Co": 0.052, "N": 0.002}, "spins along c": {"Co": 0.055, "N": 0.003}}}, "ground_state": {"method": "r²SCAN", "program": "dft", "energy_above_hull_meV_per_atom": 83, "magnetic_order": "antiferromagnetic"}, "notes_on_the_results": {"notes": ["In the calculated order, spins are parallel out to 2.70 Å, and opposed in all of the Co–Co pairs at 2.72 Å and in none at 3.54 Å. The real crystal's pattern can be another.", "Spin–orbit coupling is added to the collinear state by second variation. In r²SCAN the spin moments within atomic spheres are Co ±1.10, N ±0.18 μB.", "The easiest direction is a. Spins along c cost 0.043 meV per magnetic atom more, and along b, the hardest, 0.061. The barrier between the first two is K = 0.205 MJ/m³, to within about 0.026 from the k-points and how they are summed.", "In meV per magnetic atom, the energy along c less that along a is made of +0.0224 from spin–orbit coupling in second variation with smearing, +0.0020 from removing the smearing and +0.0180 from the dipolar fields between the atoms (without a sample's shape). Half the change in each element's spin–orbit energy is Y −0.0002, Co +0.0038, As +0.0143, N +0.0004. That splits what two elements cause together equally between them, and would add up to the first part if second order were exact.", "Orbital moments are means over a site's atoms, projected on orthogonalised (Löwdin) atomic orbitals, in second variation, and positive where parallel to the atom's spin.", "The dipolar part is summed over the spin density of the run without spin–orbit coupling. It leaves out each atom's field on itself, taking an atom to be all the points that lie nearest to it. With touching spheres as the atoms, it would be +0.0170 meV per magnetic atom, in place of +0.0180.", "In its projected form, r²SCAN sees the spin density only along the direction that is being tested, so a tilt of the spins away from that direction has no exchange field. Symmetry lets the spins cant when they lie along some of these directions. The projected form leaves out the energy of that canting, which can exceed the whole anisotropy, and reverse its sign.", "The finest k-mesh has 2,592 points. The directions' energies are summed on it by tetrahedra, which have no smearing but converge more slowly with the k-mesh. The density, the spin and orbital moments and the elements' shares have a Gaussian smearing of 0.1 eV. The PAW data and the cutoff, of 561 eV, are the defaults of the DFT code."]}, "run_times": {"this_property": ["r²SCAN single point (10 atoms, 324 k-points, spin-polarised): 40 s on 4 vCPUs (Intel Xeon).", "NumPy and SciPy, dipolar sum over the spin density: 6 s on 4 vCPUs (Intel Xeon).", "r²SCAN single point with force-theorem magnetic anisotropy, continued from the converged state (10 atoms, 324 k-points, 2,592-point k-mesh for the non-self-consistent bands, spin-polarised): 7.1 min on 4 vCPUs (Intel Xeon).", "Together these used 31 vCPU-minutes."]}}